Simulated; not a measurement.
{"formula": "BaTeO3", "space_group": "P2_1/m", "property": "point defect", "of": {"defect": "K on Ba's site"}, "method": {"name": "r²SCAN supercell at one k-point, searched from several starting structures in PBEsol, corrected for its size, and set against HSE06's band edges", "program": "VASP 6.6.1, with our DFT code for the band edges and the permittivity, and pydefect 0.10.1 for the correction", "known_error": "Twenty-four acceptors' levels were 0.26 eV from measured ones on average, and mostly too deep; formation energies were 0.5 eV off for Schottky and Frenkel pairs, nearly all in halides, and a like calculation of neutral oxygen vacancies was 0.8 eV off."}, "notes": ["Charges from +3 to −1 were calculated, in a supercell of 60 atoms whose images lie 11.2 Å apart. There, at one mean-value k-point, away from Γ, VASP relaxed 14 defect structures with PBEsol, and then, with r²SCAN, the best at each charge that the defect held. A relaxation stops, often at its first step in the second functional, once it is predicted to gain under 4 meV more in the first or 8 meV in the second, and that gain is counted. One that runs out of steps may have up to 50 meV left. The size correction (after Kumagai and Oba) uses a static permittivity of 8.9 to 19.6 by axis.", "Only the nearest neighbours are listed, so longer bonds may be left out.", "The remaining notes are on the crystal's structure and ground state.", "The gap in r²SCAN is typically 20 to 30% too narrow, by our tests."], "caution": "Some of these results are doubtful; see the notes after them.", "structure": {"cell": {"a": 4.638, "b": 5.937, "c": 7.102, "beta": 106.33}, "sites": [["Ba", "2e", 0.1608, 0.25, 0.3107], ["Te", "2e", 0.4292, 0.25, 0.8505], ["O", "2e", 0.8453, 0.25, 0.8872], ["O", "4f", 0.3223, 0.0123, 0.672]], "relaxed_in": "r²SCAN", "starting_structure": "a measured one from the Crystallography Open Database"}, "values": {"stable_charges": null, "transition_levels": null, "formation_energy_with_fermi_level_at_valence_band_top_eV": null, "formation_energy_with_fermi_level_in_mid_gap_eV": null}, "ground_state": {"method": "r²SCAN", "program": "our DFT code", "energy_above_hull_meV_per_atom": 0, "magnetic_order": "none"}, "notes_on_the_results": {"notes": ["The band edges are HSE06's, by our DFT code, 3.9 eV apart. Aligned by the mean electrostatic potential, HSE06's valence-band top lies 0.53 eV below r²SCAN's, and its conduction-band bottom 0.23 eV above r²SCAN's, whose gap is 3.13 eV with the supercell's settings. These values leave out spin–orbit coupling, which hardly changes the ground state's gap. Unless it is said below, a deep level stays put while those edges move, so its depth changes by that edge's shift.", "The defect's levels aren't settled, since at a charge of +3 the whole cell rearranged. Started from the same rearrangement, the perfect supercell gains nothing that matters in PBEsol, so the rearrangement is the defect's own, and reaches too far for this cell.", "The study goes on without counting those runs of the defect, so none of the numbers below is settled. That leaves no calculated state at a charge of +3, though one there may be stable. It may lie far lower, so any formation energy below may be far too high, and any charge beyond those that were calculated is a guess. As the Fermi level rises through the gap, the defect's charge goes from 0 to −1. (0/−1) lies 0.77 eV above the valence-band top and 3.13 eV below the conduction-band bottom: its hole traps itself on and around one O (one with 3 Ba and 1 Te neighbours). That comes from the closed shell's own orbital, counted from the band edge, which avoids the self-interaction that spreads such a carrier. This level moves with that edge, so HSE06's shift is no part of its depth. In our tests a carrier that spreads this far over its neighbours came out 0.2 to 0.3 eV too deep in a cell of the usual size. A missing state could only deepen the acceptor level.", "At a charge of −1, it has 9 O at 2.83 to 3.45 Å, where Ba had 9 O at 2.76 to 3.28 Å. At a charge of 0 the defect has the trapped hole. 26% of its orbital is on one O, with 24% on one Te and 33% in all on three more O nearby. The first O's bond to Te, of 1.88 Å, hardly changes, and its 3 bonds to Ba, of 2.91 to 3.32 Å, change by between −0.07 and +0.23 Å. The O moves 0.31 Å relative to those neighbours.", "Formation energy, not settled: 0.41 eV with the Fermi level in mid-gap (1.59 eV at the valence-band top and −1.54 eV at the conduction-band bottom), under the conditions of growth that favour the defect most, with chemical potentials, counted from the elements at 0 K, of −2.43 eV for K and −5.54 eV for Ba, in equilibrium with solid Ba₃Te₄O₁₁ from the Materials Project, solid K₂TeO₃ from the Materials Project and solid K₂Ba₂Te₂O₉ from OQMD. Where the energy is below zero, the defect would form until it had moved the Fermi level.", "At a charge of 0 the defect can capture an electron from the conduction-band bottom, which frees 3.13 eV. Its luminescence isn't settled, since its levels aren't, so these numbers are only for information. The atoms then move, by 6.8 amu^½ Å in mass-weighted distance, and give 0.99 eV to phonons, so the emission peaks at 2.13 eV. Of that relaxation, 0.30 eV is the correction for the cell's size, mostly for the ions' polarisation beyond it. The motion and its forces are only those within the cell. By the forces that set off that motion, the phonons' mean energy is 45 meV, and so the Huang–Rhys factor is 22. That makes the band 0.50 eV wide at half its height in the cold, and 0.59 eV at 300 K. The two states' parabolas cross 1.1 eV up, which is the classical barrier to capture without light. Any error in HSE06's gap passes into these energies.", "At a charge of +3 at least one starting structure didn't settle, or rearranged the whole cell, and is left out. At a charge of +2, r²SCAN's own state would be stable. It is left out, since this method can't put a further hole's energy on the same footing as the trapped first one's, so the defect may well turn positive.", "These further numbers aren't settled. A state at a charge of +3 isn't counted, since the whole cell rearranged. If it is counted, then by r²SCAN's own states, at +3, +2, +1, 0 and −1, without the trapped one, (+3/−1) lies 1.06 eV above the valence-band top."]}, "run_times": {"this_property": ["Our DFT code, r²SCAN single point (10 atoms, 48 k-points): 10 s on 4 vCPUs (Intel Xeon 6975P-C).", "Our DFT code, HSE06 single point with band energies (10 atoms, 36 k-points, bands at 4 k-points): 57 s on 16 vCPUs (AMD EPYC).", "Our DFT code, r²SCAN single point with band energies (10 atoms, 108 k-points, bands at 4 k-points): 12 s on 4 vCPUs (AMD EPYC).", "Our DFT code, r²SCAN DFPT Γ-point phonons, permittivity and Born charges with their ground state (10 atoms, 48 k-points, further k-points of its own for the field's response): 4.5 min on 4 vCPUs (AMD EPYC 7R43).", "Our DFT code, r²SCAN DFPT Γ-point phonons with their ground state (10 atoms, 200 k-points): 18 s on 16 vCPUs (AMD EPYC 9R45).", "pydefect, finite-size charge corrections, 26 runs: 2 to 4 s each on 4 vCPUs, summing to 66 s.", "Its runs, timed or not, include those on the perfect crystal, and any on an element, but not those behind its hull of competing phases."]}}